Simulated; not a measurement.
{"formula": "Ca2ScSbO6", "space_group": "P2_1/c", "property": "point defect", "of": {"defect": "interstitial H"}, "method": {"name": "HSE06 supercell at one k-point, with the atoms held where r²SCAN left them after a search in PBEsol, and corrected for its size", "program": "VASP 6.6.1, with our DFT code for the band gap and the permittivities, and pydefect 0.10.1 for the correction", "known_error": "This sort of defect wasn't checked systematically, but donors' levels deeper than 0.1 eV were 0.3 eV from measured ones on average, and anion vacancies' 0.5 eV."}, "notes": ["Charges from +1 to −1 were calculated, in a supercell of 80 atoms whose images lie 11.0 Å apart. There, at one mean-value k-point, away from Γ, VASP relaxed eleven defect structures with PBEsol, and then, with r²SCAN, the best at each charge that the defect held. A relaxation stops, often at its first step in the second functional, once it is predicted to gain under 4 meV more in the first or 8 meV in the second, and that gain is counted. One that runs out of steps may have up to 50 meV left. The size correction (after Kumagai and Oba) uses a static permittivity of 16 to 21 by axis.", "VASP then ran HSE06 on four of the defect's structures and on the perfect cell, with the atoms held. Those are the states that were stable in r²SCAN or might become so, and the hybrid hasn't tested any other charge. The valence-band top is the perfect cell's highest level, moved by r²SCAN's step from its k-point to the true top, and the gap of 5.8 eV is HSE06's by our DFT code. These values leave out spin–orbit coupling, which hardly changes the ground state's gap.", "Only its likeliest places were calculated, so a lower one may have been missed. Only the nearest neighbours are listed, so longer bonds may be left out.", "The remaining notes are on the crystal's structure and ground state.", "The gap in r²SCAN is typically 20 to 30% too narrow, by our tests."], "caution": "Some of these results are doubtful; see the notes after them.", "structure": {"cell": {"a": 5.49, "b": 5.643, "c": 9.582, "beta": 124.96}, "sites": [["Ca", "4e", 0.2624, 0.05, 0.7497], ["Sc", "2a", 0, 0, 0], ["Sb", "2d", 0.5, 0, 0.5], ["O", "4e", 0.1615, 0.0329, 0.2574], ["O", "4e", 0.2583, 0.6974, 0.049], ["O", "4e", 0.3582, 0.211, 0.0519]], "relaxed_in": "r²SCAN", "starting_structure": "a calculated one from the Materials Project"}, "values": {"host_band_gap_eV": 5.78, "stable_charges": [1, -1], "transition_levels": [{"charges": "+1/-1", "above_valence_band_eV": 4.74, "below_conduction_band_eV": 1.05}]}, "ground_state": {"method": "r²SCAN", "program": "our DFT code", "energy_above_hull_meV_per_atom": 0, "magnetic_order": "none"}, "notes_on_the_results": {"notes": ["As the Fermi level rises through the gap, the defect's charge goes from +1 to −1. (+1/−1) lies 4.74 eV above the valence-band top and 1.05 eV below the conduction-band bottom. It takes more than one electron at once (negative U), and there the charge 0 lies 0.33 eV higher.", "Counting from the valence-band top, the study from r²SCAN's energies, in the same gap, has (+1/0) at 4.60 eV; (0/−1) at 4.65 eV. That study's energy at a charge of 0 isn't plain r²SCAN's, whose self-interaction tends to spread a carrier. The trapped electron's energy is taken from its orbital, as calculated in the same structure without that carrier. Not all of that study's levels are settled.", "At a charge of +1, it has 1 O at 1.02 Å. At a charge of −1, it has 1 Sc at 1.86 Å, 2 Ca at 2.01 to 2.27 Å and 2 O at 2.10 to 2.22 Å.", "With self-interaction taken out, the study in r²SCAN traps an electron 1.18 eV from the conduction-band bottom, at a charge of 0. Methods can differ by half an eV or more on such a carrier, even on one structure.", "HSE06 often makes so wide a gap too narrow, by a few tenths of an eV or, in the widest, by over 2 eV, so levels may lie further from one edge or both than is given, and one just inside the true gap may be missed."]}, "run_times": {"this_property": ["Our DFT code, r²SCAN single point (20 atoms, 36 k-points): 13 s on 4 vCPUs (AMD EPYC).", "Our DFT code, HSE06 single point with band energies (20 atoms, 24 k-points, bands at 1 k-point): 56 s on 16 vCPUs (AMD EPYC).", "Our DFT code, r²SCAN single point with band energies (20 atoms, 72 k-points, bands at 4 k-points): 20 s on 4 vCPUs (AMD EPYC).", "Our DFT code, r²SCAN DFPT Γ-point phonons, permittivity and Born charges with their ground state (20 atoms, 36 k-points, further k-points of its own for the field's response): 42 s on 16 vCPUs (AMD EPYC).", "pydefect, finite-size charge corrections, 19 runs: 2 to 4 s each on 4 vCPUs, summing to 51 s.", "Its runs, timed or not, include those on the perfect crystal, and the semilocal search for the defect's structures."]}}